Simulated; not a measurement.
{"material": "amorphous Sb₂₆S₃₇Se₃₇", "nominal_atomic_percent": {"S": 37.0, "Sb": 26.0, "Se": 37.0}, "how_its_cells_were_made": "A learned potential (a NEP) cooled 6 melts of about 100 atoms (starting temperature 1200 K) at 0.7 K/ps, under 0.3 GPa, and another, PET-MAD, annealed them. VASP, in r²SCAN+rVV10 without spin, then relaxed each glass's atoms and volume at 0 K. The melts were cooled under a load, which was chosen to bring six trial glasses near their measured densities. So fast a quench leaves more disorder than a real glass has, and the composition may really crystallise or unmix.", "cell": "Number 2 of 6. One cell's values scatter about the glass's.", "atoms_in_the_cell": {"S": 37, "Sb": 26, "Se": 37}, "structure": {"method": "A learned potential's quench, last relaxed in r²SCAN+rVV10 by our DFT code.", "cubic_cell_side_angstrom": 14.132, "positions_angstrom": {"S": [[7.94, 3.45, 5.26], [8.35, 5.05, 13.88], [13.84, 7.87, 10.62], [10.24, 4.22, 7.71], [8.45, 1.33, 13.01], [3.71, 9.93, 11.56], [3.7, 8.61, 2.24], [10.66, 13.69, 8.19], [9.31, 8.11, 7.58], [11.49, 3.94, 4.29], [2.45, 3.03, 12.91], [11.85, 10.68, 7.16], [12.83, 4.19, 9.68], [13.07, 0.68, 4.23], [0.67, 0.62, 0.34], [12.22, 8.57, 13.48], [5.62, 4.88, 8.6], [11.59, 10.05, 9.09], [12.54, 7.62, 3.05], [0.71, 5.46, 4.47], [9.6, 6.12, 2.48], [10.53, 12.28, 4.03], [5.13, 1.53, 7.05], [6.56, 12.57, 8.67], [5.48, 0.03, 11.55], [7.24, 13.56, 4.82], [1.3, 7.0, 13.8], [3.66, 6.19, 11.39], [5.7, 10.87, 0.16], [6.47, 6.6, 3.58], [4.57, 11.56, 5.13], [3.5, 10.56, 7.96], [0.78, 2.62, 14.04], [8.6, 5.79, 10.43], [6.67, 7.77, 12.82], [1.88, 2.28, 5.5], [6.05, 3.86, 11.93]], "Sb": [[8.58, 3.65, 11.86], [0.2, 3.86, 6.37], [7.7, 13.79, 10.63], [3.37, 8.56, 9.52], [11.89, 9.49, 1.61], [4.34, 12.79, 9.66], [7.14, 3.67, 2.94], [6.32, 11.78, 3.36], [11.37, 6.09, 8.9], [3.76, 7.48, 13.66], [5.42, 2.67, 9.67], [8.86, 12.02, 5.83], [11.11, 8.64, 5.93], [1.17, 8.08, 2.66], [5.61, 9.85, 6.89], [2.34, 11.29, 3.97], [3.96, 3.51, 5.9], [9.74, 5.18, 5.53], [4.05, 6.26, 3.06], [10.63, 0.62, 4.12], [11.89, 5.15, 2.11], [9.27, 7.07, 12.89], [0.92, 5.0, 10.33], [6.28, 10.09, 11.89], [6.06, 6.16, 10.69], [0.42, 9.06, 12.81]], "Se": [[6.68, 1.43, 0.13], [9.01, 10.38, 13.33], [0.8, 9.23, 9.28], [13.96, 0.87, 8.36], [4.37, 5.24, 0.73], [1.96, 2.56, 10.79], [12.8, 6.93, 6.87], [11.56, 3.48, 12.87], [9.29, 8.0, 1.33], [1.84, 5.24, 7.87], [11.04, 2.84, 0.91], [10.9, 13.08, 0.78], [13.45, 12.69, 4.86], [3.38, 0.45, 7.94], [11.93, 5.85, 13.27], [8.0, 1.99, 9.4], [1.93, 0.16, 2.12], [9.45, 9.69, 9.2], [4.66, 2.97, 3.43], [6.21, 6.28, 5.79], [1.24, 9.24, 5.05], [6.39, 8.43, 9.35], [11.42, 13.73, 12.71], [7.84, 9.97, 4.41], [0.68, 12.91, 9.13], [12.95, 12.01, 12.11], [0.42, 4.38, 2.61], [4.35, 7.7, 6.11], [0.77, 13.13, 11.47], [7.57, 1.07, 2.26], [3.67, 11.73, 0.19], [9.64, 0.79, 6.64], [0.41, 10.27, 1.42], [4.06, 13.85, 1.31], [8.68, 12.28, 0.5], [1.47, 12.94, 5.78], [11.87, 0.94, 9.39]]}}, "density": {"method": "The volume that VASP's r²SCAN+rVV10 gave after the learned potential's quench.", "known_error": "It was about 4% under the measured density in 32 chalcogenide glasses and films.", "g_per_cm3": 4.28}, "thermal_conductivity": {"method": "Calculated by the harmonic theory of Allen and Feldman, in r²SCAN+rVV10 without spin, by our plane-wave PAW DFT code. That relaxed the cell's atoms again at its volume, to 0.003 eV/Å, and found its force constants by perturbation theory, at 300 eV and Γ. They were interpolated to 4×4×4 wavevectors. The long-ranged forces of the Born charges are left out in this cell, where the filled and empty levels at that k-point, which may be a defect's, lie within 0.5 eV, and the levels there are smeared by 0.05 eV. A mode's diffusivity sums its couplings to the others by the heat flux, and we gave that sum's delta function a Gaussian's standard deviation of 0.41 meV, which is four spacings of the lower half of the modes. The modes have Bose–Einstein statistics, and the structure is frozen at every temperature. Anharmonicity, the long free paths of sound waves, any electrons' heat and a film's interfaces are left out.", "known_error": "It usually reads low, and it failed its check on changes. For about 35 chalcogenide glasses and films at room temperature, it gave a median of about 0.75 of the measured value, and 0.6 to 1.15 for eight in ten. Most bulk selenides read about 0.7, as did Ge₂Sb₂Te₅, the best-measured film, while one laboratory's films and two Te-rich glasses mostly read high. It followed the changes among bulk Ge–Ga–Se glasses, but among like tellurides it did worse than assuming none. Other temperatures are unchecked, and many such glasses soften or crystallise below 600 K.", "cautions": ["Some of these results are doubtful; see the notes after them."], "at_300_k_w_per_m_k": 0.158, "along_x_y_and_z_at_300_k_w_per_m_k": [0.166, 0.134, 0.173], "by_temperature_w_per_m_k": {"100 K": 0.142, "150 K": 0.15, "200 K": 0.154, "250 K": 0.156, "300 K": 0.158, "400 K": 0.159, "500 K": 0.159, "600 K": 0.16}, "notes_on_the_results": {"cautions": ["In this cell, some interpolated modes away from Γ are imaginary, and are left out."]}}, "run_times": ["r²SCAN+rVV10 relaxation, perturbation theory and Allen–Feldman sums in our DFT code (100 atoms): 694 s on 16 vCPUs (AMD EPYC)."]}